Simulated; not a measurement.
{"formula": "SrHf7O15", "space_group": "P1", "property": "band gap", "method": {"name": "HSE06, without phonons or spin–orbit coupling, but for the values that name the coupling", "program": "dft", "known_error": "In our tests on crystals other than halides to which it gave 4 to 6 eV, HSE06 missed 14 measured band gaps by 0.4 eV on average, nearly always too narrow, and 28 edges of absorption by as much, either way."}, "notes": ["The change that spin–orbit coupling makes to the gap is from HSE06 made self-consistent with it.", "Coordinates of k are in the reciprocal axes of the conventional cell."], "structure": {"cell": {"a": 7.167, "b": 7.447, "c": 10.367, "alpha": 86.03, "beta": 89.55, "gamma": 89.54}, "sites": [["Sr", "1a", -0.0035, 0.0018, 0.0005], ["Sr", "1a", 0.0024, 0.4972, 0.4679], ["Hf", "1a", 0.0019, 0.0078, 0.518], ["Hf", "1a", 0.241, 0.7172, 0.7287], ["Hf", "1a", 0.2405, 0.2524, 0.737], ["Hf", "1a", 0.2528, 0.2745, 0.2305], ["Hf", "1a", 0.2757, 0.7724, 0.274], ["Hf", "1a", 0.4953, 0.5311, 0.9978], ["Hf", "1a", 0.4997, 0.996, 0.5149], ["Hf", "1a", 0.5021, 0.5091, 0.4995], ["Hf", "1a", 0.4999, 0.9937, 0.0109], ["Hf", "1a", 0.7317, 0.7188, 0.2373], ["Hf", "1a", 0.7471, 0.7147, 0.7347], ["Hf", "1a", 0.7452, 0.2099, 0.2613], ["Hf", "1a", 0.7558, 0.2478, 0.7365], ["Hf", "1a", 0.9976, 0.4767, 0.9803], ["O", "1a", 0.0377, 0.2087, 0.3583], ["O", "1a", 0.2219, 0.5033, 0.0971], ["O", "1a", 0.2384, 0.9037, 0.4369], ["O", "1a", 0.2582, 0.994, 0.6657], ["O", "1a", 0.2578, 0.4975, 0.6154], ["O", "1a", 0.269, 0.0138, 0.1589], ["O", "1a", 0.2937, 0.4884, 0.8562], ["O", "1a", 0.3025, 0.5002, 0.3492], ["O", "1a", 0.3049, 0.1148, 0.9039], ["O", "1a", 0.4637, 0.1778, 0.3578], ["O", "1a", 0.4735, 0.7347, 0.1278], ["O", "1a", 0.4972, 0.7335, 0.621], ["O", "1a", 0.5021, 0.248, 0.6177], ["O", "1a", 0.5009, 0.7824, 0.8769], ["O", "1a", 0.526, 0.2922, 0.1151], ["O", "1a", 0.5351, 0.7601, 0.3806], ["O", "1a", 0.6934, 0.4733, 0.8561], ["O", "1a", 0.7004, 0.0959, 0.8988], ["O", "1a", 0.7093, 0.4596, 0.3447], ["O", "1a", 0.7208, 0.9797, 0.1567], ["O", "1a", 0.7373, 0.9847, 0.6608], ["O", "1a", 0.7428, 0.5002, 0.616], ["O", "1a", 0.7609, 0.0169, 0.417], ["O", "1a", 0.7812, 0.5993, 0.0723], ["O", "1a", 0.9575, 0.2725, 0.122], ["O", "1a", 0.9941, 0.7526, 0.6166], ["O", "1a", 0.9979, 0.2269, 0.6204], ["O", "1a", 0.9999, 0.7235, 0.8607], ["O", "1a", 0.9981, 0.2902, 0.8463], ["O", "1a", 0.9986, 0.7386, 0.2796]], "relaxed_in": "r²SCAN", "starting_structure": "a calculated one from the Open Quantum Materials Database"}, "values": {"band_gap_eV": 5.94, "gap_type": "direct", "valence_top_at": "zone-boundary point k = (0.5, 0.5, 0)", "conduction_bottom_at": "zone-boundary point k = (0.5, 0.5, 0)", "least_direct_gap_eV": 5.94, "band_gap_with_spin_orbit_eV": 5.93, "least_direct_gap_with_spin_orbit_eV": 5.93}, "ground_state": {"method": "r²SCAN", "program": "dft", "energy_above_hull_meV_per_atom": 79, "band_gap_eV": 4.79, "band_gap_with_spin_orbit_eV": 4.78, "magnetic_order": "none"}, "run_times": {"this_property": ["HSE06 single point with band energies (46 atoms, 12 k-points, bands at 6 k-points): 2.5 min on 32 vCPUs (Intel Xeon).", "HSE06 single point (46 atoms, 8 k-points): 96 s on 16 vCPUs (Intel Xeon).", "HSE06+SOC single point (46 atoms, 8 k-points): 11 min on 32 vCPUs (Intel Xeon).", "Together these used 7.8 vCPU-hours."]}}